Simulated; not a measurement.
{"formula": "CaYPd5Si2", "space_group": "P4/mmm", "property": "orbital make-up of the electronic states", "method": {"name": "r²SCAN, with Löwdin's projections of the states", "program": "our DFT code", "known_error": "In our tests on 61 crystals, our DFT code and VASP agreed within 0.05 eV on a centre and 1 point on a share nine times in ten, but another choice of orbitals often changes a share by 10 to 60% of itself, and typically moves a centre by 0.1 eV, or by 0.3 for an early metal's d and 0.7 for a metal's p."}, "notes": ["Our DFT code projects the states on free atoms' orbitals, made orthogonal by Löwdin's method, and our own script averages over energy, so counts and shares are approximate.", "A shell's centre is the mean energy of the middle 80% of its filled states, over all its element's atoms, and its marks are the means around their 10% and 90% points. Its count includes its share of the bonds, so a formally empty shell has one too.", "Energies are from the Fermi level, and states are counted down to −12 eV, or −17 for Y 4d and Si 3p. A shell may have gaps between its marks, so its centre is a mean and needn't be a level. Weight in a distant band can pull a mark far out, and the centre too.", "Densities of states are of both spins, and are converged to about 5%, except beside narrow peaks and in dips. Those at the Fermi level are averaged over about 0.1 eV, so beside a steep edge they take in its tail.", "The rest of the states lies in shells that aren't named, such as most elements' outer s, or in no orbital, as between the atoms. Most metals' empty p shells aren't projected on, so their neighbours' counts and shares take in part of that weight.", "The empty d shell of Ca is projected on for the shares, and not for the counts.", "The d shells of Ca and Y are wide enough to take in part of the neighbours' states, so their weight in the filled states and at the Fermi level can be too high."], "values": {"filled_shells": {"Y 4d": {"electrons_per_atom": 1.9, "centre_eV": -2.96, "lower_mark_eV": -7.5, "upper_mark_eV": -0.2}, "Pd 4d": {"electrons_per_atom": 9.4, "centre_eV": -3.2, "lower_mark_eV": -4.8, "upper_mark_eV": -1.6}, "Si 3p": {"electrons_per_atom": 3.0, "centre_eV": -3.71, "lower_mark_eV": -6.4, "upper_mark_eV": -0.5}}, "states_at_the_fermi_level_per_eV_per_atom": 0.48, "mean_states_per_eV_per_atom_in_ranges_from_the_fermi_level": {"−1.5 to 0 eV": 0.49, "−0.3 to 0 eV": 0.55, "0 to 0.3 eV": 0.4, "0 to 1.5 eV": 0.32}, "shares_at_the_fermi_level_percent": {"Pd 4d": 32, "Si 3p": 26, "Y 4d": 20, "Ca 3d": 5, "the rest": 18}, "states_at_the_fermi_level_per_eV_per_atom_of_its_element": {"Ca 3d": 0.2, "Y 4d": 0.87, "Pd 4d": 0.28, "Si 3p": 0.56}}, "structure": {"cell": {"a": 4.166, "c": 8.861}, "sites": [["Ca", "1a", 0, 0, 0], ["Y", "1b", 0, 0, 0.5], ["Pd", "1c", 0.5, 0.5, 0], ["Pd", "4i", 0, 0.5, 0.2348], ["Si", "2h", 0.5, 0.5, 0.366]], "relaxed_in": "r²SCAN", "starting_structure": "a calculated one from the Alexandria database"}, "ground_state": {"method": "r²SCAN", "program": "our DFT code", "energy_above_hull_meV_per_atom": 43, "magnetic_order": "none"}, "notes_on_the_results": {"notes": ["Within 1.5 eV of the Fermi level the density of states, per eV and atom and averaged over about 0.1 eV, is highest (0.87) at −1.45 eV. Within 1.5 eV of the Fermi level it is lowest (0.23) at +0.65 eV."]}, "run_times": {"this_property": ["Our DFT code, r²SCAN single point with density of states, 2 runs (9 atoms, 324 k-points, 2,048-point k-mesh for the density of states): 15 to 16 s each on 16 vCPUs (AMD EPYC).", "Of these, the runs added for the analysis of the shells (methods run: r²SCAN) used 4.3 vCPU-minutes.", "Of these, the runs added for the analysis of the Fermi level (methods run: r²SCAN) used 4.0 vCPU-minutes.", "A calculation may also rest on runs that weren't added for it."]}}